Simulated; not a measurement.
{"series": "Core levels after adsorption of ethyl compounds, EtX, on bare β-Ga₂O₃(010)", "what_changes": "the head group X", "about": "These values are gathered from the members' own records, and the series may have further members that aren't given here. A pair of members is compared in the methods that have both. The methods disagree on it if two put it in opposite orders, each by more than any stated margin, and it's otherwise too close to tell if one is within that margin. Signs are counted likewise. A percentage is null where the mean size is within the margin. Agreement between methods doesn't show that they're right.", "quantities": [{"quantity": "shift of the named atom's line from the free molecule's, in eV", "methods_and_checks": ["Plane-wave PAW DFT in VASP 6.6.1, as the difference of total energies with and without a core hole, corrected on a surface for the hole's periodic images. Each functional takes the same structure, which r²SCAN+rVV10 in our DFT code relaxed, mostly from a learned potential's proposal. Each element's binding energies are tied to one measured line, so the functionals' agreement on their size shows little, and it's their changes between members that test them. The runs have a frozen core, and on our test molecules r²SCAN's 2p shifts of Al, Si, P and S were on average 6 to 7% larger than all-electron PySCF's, by up to 0.6 eV, and some metals' were off by as large a share or more. A small shift whose initial- and final-state parts nearly cancel can be off by a larger one. A member with unlike atoms of an element gives the sort that its note names. Unless the quantity names an element, that atom can be of another element from one member to the next, as the one that binds comes first. Outside metals each face has its own zero, its vacuum level, so a change of binding energy between faces includes that of their potentials, and spectra wouldn't show it as it stands. Members can differ in their site and coverage, and their own records have the known errors."], "members": [{"member": "EtOH", "note": "1s of O in EtOH, bonded to H and C, and to Ga of the surface; counted from free EtOH's O bonded to H and C; its sort is unchecked against measurements", "r²SCAN": -0.01, "HSE06": 0.0, "PBEsol": -0.05}, {"member": "EtSH", "note": "2p3/2 of S in EtSH, bonded to H and C, and to Ga of the surface; counted from free EtSH's S bonded to H and C; its sort is unchecked against measurements", "r²SCAN": 0.49, "HSE06": 0.55, "PBEsol": 0.41}], "agreement": {"margin": 0.1, "all methods": {"on_each_member's_sign": {"agree": 1, "disagree": 0, "too_close_to_tell": 1}, "on_each_pair's_order": {"agree": 1, "disagree": 0}}, "HSE06 against r²SCAN": {"on_each_member's_sign": {"agree": 1, "disagree": 0, "too_close_to_tell": 1}, "on_each_pair's_order": {"agree": 1, "disagree": 0}, "mean_difference": 0.035, "mean_absolute_difference_as_percent_of_the_mean_size": 14.0, "mean_absolute_difference_in_changes_between_members_as_percent_of_their_mean_size": 10.0}, "PBEsol against r²SCAN": {"on_each_member's_sign": {"agree": 1, "disagree": 0, "too_close_to_tell": 1}, "on_each_pair's_order": {"agree": 1, "disagree": 0}, "mean_difference": -0.06, "mean_absolute_difference_as_percent_of_the_mean_size": 24.0, "mean_absolute_difference_in_changes_between_members_as_percent_of_their_mean_size": 8.0}}}, {"quantity": "C 1s binding energy from the clean face's vacuum level, in eV", "methods_and_checks": ["Plane-wave PAW DFT in VASP 6.6.1, as the difference of total energies with and without a core hole, corrected on a surface for the hole's periodic images. Each functional takes the same structure, which r²SCAN+rVV10 in our DFT code relaxed, mostly from a learned potential's proposal. Each element's binding energies are tied to one measured line, so the functionals' agreement on their size shows little, and it's their changes between members that test them. The runs have a frozen core, and on our test molecules r²SCAN's 2p shifts of Al, Si, P and S were on average 6 to 7% larger than all-electron PySCF's, by up to 0.6 eV, and some metals' were off by as large a share or more. A small shift whose initial- and final-state parts nearly cancel can be off by a larger one. A member with unlike atoms of an element gives the sort that its note names. Unless the quantity names an element, that atom can be of another element from one member to the next, as the one that binds comes first. Outside metals each face has its own zero, its vacuum level, so a change of binding energy between faces includes that of their potentials, and spectra wouldn't show it as it stands. Members can differ in their site and coverage, and their own records have the known errors."], "members": [{"member": "EtOH", "note": "1s of C in EtOH, bonded to 2 H, O and C; its sort is unchecked against measurements", "r²SCAN": 292.63, "HSE06": 292.7, "PBEsol": 292.57}, {"member": "EtSH", "note": "1s of C in EtSH, bonded to 2 H, C and S; its sort is unchecked against measurements", "r²SCAN": 291.72, "HSE06": 291.79, "PBEsol": 291.66}], "agreement": {"margin": 0.1, "all methods": {"on_each_member's_sign": {"agree": 2, "disagree": 0}, "on_each_pair's_order": {"agree": 1, "disagree": 0}}, "HSE06 against r²SCAN": {"on_each_member's_sign": {"agree": 2, "disagree": 0}, "on_each_pair's_order": {"agree": 1, "disagree": 0}, "mean_difference": 0.07, "mean_absolute_difference_as_percent_of_the_mean_size": 0.0, "mean_absolute_difference_in_changes_between_members_as_percent_of_their_mean_size": 0.0}, "PBEsol against r²SCAN": {"on_each_member's_sign": {"agree": 2, "disagree": 0}, "on_each_pair's_order": {"agree": 1, "disagree": 0}, "mean_difference": -0.06, "mean_absolute_difference_as_percent_of_the_mean_size": 0.0, "mean_absolute_difference_in_changes_between_members_as_percent_of_their_mean_size": 0.0}}}, {"quantity": "shift from the substrate's own line, of a surface atom that the species has changed, in eV", "methods_and_checks": ["Plane-wave PAW DFT in VASP 6.6.1, as the difference of total energies with and without a core hole, corrected on a surface for the hole's periodic images. Each functional takes the same structure, which r²SCAN+rVV10 in our DFT code relaxed, mostly from a learned potential's proposal. Each element's binding energies are tied to one measured line, so the functionals' agreement on their size shows little, and it's their changes between members that test them. The runs have a frozen core, and on our test molecules r²SCAN's 2p shifts of Al, Si, P and S were on average 6 to 7% larger than all-electron PySCF's, by up to 0.6 eV, and some metals' were off by as large a share or more. A small shift whose initial- and final-state parts nearly cancel can be off by a larger one. A member with unlike atoms of an element gives the sort that its note names. Unless the quantity names an element, that atom can be of another element from one member to the next, as the one that binds comes first. Outside metals each face has its own zero, its vacuum level, so a change of binding energy between faces includes that of their potentials, and spectra wouldn't show it as it stands. Members can differ in their site and coverage, and their own records have the known errors."], "members": [{"member": "EtOH", "note": "2p3/2 of surface Ga bonded to 3 O, and to O of the species; its sort is unchecked against measurements", "r²SCAN": -0.16, "HSE06": -0.18, "PBEsol": -0.1}, {"member": "EtSH", "note": "2p3/2 of surface Ga bonded to 3 O, and to S of the species; its sort is unchecked against measurements", "r²SCAN": -0.17, "HSE06": -0.19, "PBEsol": -0.12}], "agreement": {"margin": 0.1, "all methods": {"on_each_member's_sign": {"agree": 1, "disagree": 0, "too_close_to_tell": 1}, "on_each_pair's_order": {"agree": 0, "disagree": 0, "too_close_to_tell": 1}}, "HSE06 against r²SCAN": {"on_each_member's_sign": {"agree": 2, "disagree": 0}, "on_each_pair's_order": {"agree": 0, "disagree": 0, "too_close_to_tell": 1}, "mean_difference": -0.02, "mean_absolute_difference_as_percent_of_the_mean_size": 12.1, "mean_absolute_difference_in_changes_between_members_as_percent_of_their_mean_size": null}, "PBEsol against r²SCAN": {"on_each_member's_sign": {"agree": 1, "disagree": 0, "too_close_to_tell": 1}, "on_each_pair's_order": {"agree": 0, "disagree": 0, "too_close_to_tell": 1}, "mean_difference": 0.055, "mean_absolute_difference_as_percent_of_the_mean_size": 33.3, "mean_absolute_difference_in_changes_between_members_as_percent_of_their_mean_size": null}}}]}